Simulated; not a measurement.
{"formula": "Ag2CuP4O12", "space_group": "C2/c", "property": "refractive index and optical absorption", "method": {"name": "r²SCAN by independent particles, moved to HSE06's gap, without excitons, local fields, phonons or spin–orbit coupling", "program": "dft", "known_error": "We have no test on magnets, and in our tests on 54 other crystals with direct gaps over 1.2 eV, it missed the refractive index measured below the gap by 3% on average."}, "notes": ["The onsets share the error of HSE06's gap. In our tests on nine magnetic oxides of copper, HSE06's gap was always wider than the measured one, by 1.4 eV on average.", "Coordinates of k are in the reciprocal axes of the conventional cell.", "The remaining notes are on the crystal's structure and ground state.", "r²SCAN can choose the wrong magnetic order, or give one to a crystal that really has none."], "caution": "Some of these results are doubtful; see the notes after them.", "values": {"refractive_index_at_long_wavelengths": 1.66, "electronic_permittivity": 2.75, "refractive_index_at_589_nm": 1.68, "refractive_index_at_589_nm_by_polarisation": {"at 46° from a": 1.65, "at 40° from c": 1.67, "along b": 1.71}, "birefringence_at_long_wavelengths": 0.047, "birefringence_at_589_nm": 0.055, "abbe_number": 49, "onset_of_direct_absorption_at_1_per_μm_eV": 3.44, "onset_above_band_gap_eV": 0.03, "onset_of_direct_absorption_at_10_per_μm_eV": 5.97, "direct_absorption_at_589_nm_per_μm": 0, "efficiency_of_an_ideal_solar_cell_0.5_μm_thick_by_direct_absorption_percent": 0.9}, "structure": {"cell": {"a": 9.554, "b": 13.109, "c": 7.804, "beta": 95.32}, "sites": [["Ag", "8f", 0.1652, 0.1564, 0.1791], ["Cu", "4e", 0, 0.6389, 0.25], ["P", "8f", 0.1061, 0.1479, 0.6261], ["P", "8f", 0.1331, 0.4251, 0.1703], ["O", "4e", 0, 0.3757, 0.25], ["O", "4e", 0, 0.9025, 0.25], ["O", "8f", 0.0586, 0.1234, 0.4444], ["O", "8f", 0.1117, 0.4626, 0.6446], ["O", "8f", 0.1298, 0.2579, 0.677], ["O", "8f", 0.165, 0.36, 0.0232], ["O", "8f", 0.2465, 0.0855, 0.673]], "relaxed_in": "r²SCAN", "starting_structure": "a calculated one from the Materials Project"}, "ground_state": {"method": "r²SCAN", "program": "dft", "energy_above_hull_meV_per_atom": 0, "magnetic_order": "ferromagnetic", "kind_of_order_is_decided_in_this_method": false}, "notes_on_the_results": {"notes": ["Every transition is moved up by 2.27 eV, which makes the least direct gap 3.41 eV, as in HSE06. That is also its band gap, to within 0.02 eV.", "The transition across r²SCAN's least direct gap, at a point near k = (0.12, 0.03, −0.39), is forbidden or nearly so: its Kane energy 2|p|²/m is under 0.01 eV. No transition at that point up to 3.0 eV higher has a mean Kane energy of 1 eV.", "The polarisations' onsets lie close together: their spread, from where one reaches 1 per μm to where all do, is 0.05 eV.", "Up to 10 eV, the mean ε₂, smoothed by 0.1 eV, has peaks of 0.35 at 4.3 eV and 0.82 at 6.2 eV.", "The shift exceeds the gap that it corrects, so the strength of the absorption near the edge is uncertain. Where that absorption is strong, the index is uncertain too, even at long wavelengths. In a magnet one shift for all transitions is crude, and those within an ion's own shell, which colour many such crystals, are missing.", "The remaining notes are on the crystal's structure and ground state.", "The magnetic order is undecided, since the lowest states are too close to rank with confidence.", "Without a U, the gap in r²SCAN of a compound with moments on an open d shell can be several times too narrow."]}, "run_times": {"this_property": ["HSE06 single point with band energies (38 atoms, 3×3×3 k-mesh, bands at 6 k-points, spin-polarised): 74 s on 32 vCPUs (AMD EPYC).", "r²SCAN single point with independent-particle optics (38 atoms, 80 k-points, 257 bands, k·p interpolation between the k-points, spin-polarised): 1.9 min on 16 vCPUs (AMD EPYC).", "r²SCAN single point with independent-particle optics (38 atoms, 80 k-points, 1 k-point for the optics, 48 empty bands, spin-polarised): 1.7 min on 16 vCPUs (AMD EPYC).", "Together these used 96 vCPU-minutes."]}}